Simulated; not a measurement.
{"formula": "ErPtGe", "space_group": "Pnma", "property": "plasma frequency and Fermi velocity", "method": {"name": "r²SCAN", "program": "Our DFT code and BoltzTraP2 26.3.1", "known_error": "In our tests on 28 metals, its plasma frequencies missed the measured ones by 13% in the median and were mostly too high, most of all in the magnets Fe and FeSn, at 1.7 and 2.6 times the measured."}, "notes": ["BoltzTraP2 interpolated the bands from 1078 irreducible k-points. The sums over the Fermi surface are at 300 K, without spin–orbit coupling. The plasma frequency is Drude's, unscreened. All electrons are taken to have one mean free path λ, which isn't calculated. Correlations that make electrons heavier are left out.", "The remaining notes are on the crystal's structure and ground state.", "Er is calculated as trivalent, with its 4f electrons held in the core, so their moment and levels are left out. Its PAW file is pslibrary's, regenerated with an added f projector that was set by agreement with VASP.", "The ground state's values with spin–orbit coupling are our DFT code's without it, plus the changes that VASP finds in r²SCAN, since our DFT code can't add it with our PAW files that hold 4f electrons in the core."], "values": {"plasma_frequency_eV": 4.1, "rms_fermi_velocity_1e5_m_per_s": 5.68, "resistivity_times_mean_free_path_1e-16_ohm_m2": 17.7, "lowest_plasma_frequency_eV": 3.51, "highest_plasma_frequency_eV": 4.98, "resistivity_times_mean_free_path_along_best_axis_1e-16_ohm_m2": 11.8, "resistivity_times_mean_free_path_along_worst_axis_1e-16_ohm_m2": 26.5}, "structure": {"cell": {"a": 6.947, "b": 4.325, "c": 7.538}, "sites": [["Er", "4c", 0.0033, 0.25, 0.2043], ["Pt", "4c", 0.2947, 0.25, 0.9164], ["Ge", "4c", 0.1901, 0.25, 0.5896]], "relaxed_in": "r²SCAN", "starting_structure": "a calculated one from the Materials Project"}, "ground_state": {"method": "r²SCAN", "program": "our DFT code", "energy_above_hull_meV_per_atom": 0, "magnetic_order_without_4f_moments": "none"}, "notes_on_the_results": {"notes": ["The plasma frequency is 4.98 eV along b, 3.63 along a and 3.51 along c, with a root mean square of 4.10. On their own k-mesh, these sums have 0.38 states per eV and atom at the Fermi level.", "The resistivity times λ is 11.8 × 10⁻¹⁶ Ω m² along b, 21.2 along a and 26.5 along c, with a harmonic mean of 17.7."]}, "run_times": {"this_property": ["Our DFT code, r²SCAN single point with band energies, 7 runs (12 atoms, 192 k-points): from 11 s (bands at 69 k-points) to 44 s (bands at 1,078 k-points) on 16 vCPUs (AMD EPYC), summing to 2.7 min.", "BoltzTraP2, band interpolation and Boltzmann transport, 4 runs (12 atoms, 6 bands): from 4 s (69 irreducible k-points) to 8 s (1,078 irreducible k-points) on 4 vCPUs (Intel Xeon), summing to 23 s.", "Together these used 44 vCPU-minutes."]}}